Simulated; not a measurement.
{"property": "formation energy and charge levels of a defect in a 2D semiconductor or insulator", "host": "monolayer WS₂ (2H)", "formula": "WS2", "defect": "an adatom of La", "symbol": "La_ad", "series": ["Adatoms on monolayer WS₂, with what is put in changing", "Monolayers with La as an adatom, with the host changing"], "method": "Plane-wave PAW DFT in our DFT code, on a free-standing monolayer that repeats only in its plane, with no symmetry and no vibrations. r²SCAN+rVV10 made 95 rough relaxations in a cell of 48 sites at one k-point, from different sites, remade bonds, random moves and net spins, and from the lowest neutral shapes among 120 relaxations in a learned potential. The search had no starts from the learned potential PET-MAD. In 3,051 other cases its starts gave a neutral form over 0.1 eV (4% of a typical gap) below the other first starts' in 1.0%, and such a form of another defect in 2.4%. That test covered only neutral states. r²SCAN+rVV10 relaxed the lowest few at each charge in the main cell of 108 sites at Γ, and HSE06, which has no dispersion here, relaxed the lowest few of those, and each charge's shape at the next. r²SCAN+rVV10 also tried HSE06's lowest. rev-vdW-DF2 relaxed only r²SCAN+rVV10's lowest, or failing that HSE06's. Each of these three functionals has its own lattice, which is held. Forces were brought under 0.025 eV/Å. The charges from −2 to +2 were tried. The screened hybrid is a single point on HSE06's structure. It is r²SCAN with a share of exact exchange that follows the sheet's calculated screening, from 7% at short range to 100% at long range. Spin–orbit coupling is only in the values that name it, which are single points with any moment along the normal. Each listed charge's lowest state in the main cell was tested by our DFT code's search for lower electronic states. A charged cell is corrected to a lone defect by our own form of the dielectric-slab correction (after Komsa and others, Phys. Rev. X 4, 031044), with r²SCAN+rVV10's static polarisabilities and the far atoms' potentials. The large cell has 243 sites.", "lab_check_and_known_error": "This kind missed its lab check for levels, sites and ionisation energies, and passed it for the type of doping. The levels were measured by tunnelling in Mo and W dichalcogenides on substrates, while these sheets are free, and are themselves uncertain by 0.1 to 0.35 eV. With spin–orbit shifts added, HSE06's one-electron levels missed 21 measured depths by 0.30 eV on average (14% of the gap, against a mark of 10%), mostly by being shallower, and ordered 87% of clearly different pairs rightly. Its charge transition levels missed 12 by 0.29 eV (15%), the screened hybrid's by 0.27 (14%), and both ordered only 55% rightly. HSE06 had the measured type of doping in 24 of 26 cases, and the site, shape or spin in 10 of 14, some of them measured on thicker crystals, and two hosts' ionisation energies missed by 3% on average. Before doubtful measurements were set aside those were 25 of 29, 10 of 15 and, for three hosts, 6%. No formation energy was checked against a measurement. In r²SCAN+rVV10, and mostly in Mo and W dichalcogenides, a cell about twice as large moved formation energies and levels by 0.02 eV on average (under 1% of the mean energy or gap), though a shallow carrier's can move by 0.2. In that functional VASP repeated 49 formation energies to 0.02 eV on average (0.7% of their mean size), and 99 levels to under 0.01 eV (0.3% of the gap). In 59 cases from across this kind, a search with three times the starts found an HSE06 state that was over 0.1 eV lower (4% of a typical gap) at 10 of 195 charges, by up to 0.85 eV, though at none in a Mo or W dichalcogenide.", "definitions": "A defect counts as named while its guests stay near their sites and no other atom leaves its own by most of a bond. Other defects of the same atoms, such as swaps, weren't searched in full. Charge transition levels are thermodynamic, between the lowest shapes and spins found at each charge, and include the weakly screened energy of charging a sheet in vacuum. Of the band gaps, only the screened hybrid's and G₀W₀'s have that energy too, so a level just beyond another method's edge (a negative depth) can be inside a free sheet's gap. The screened hybrid's depths can be a few tenths of an eV too large, as its gap is mostly wider than G₀W₀'s and lacks spin–orbit coupling. A substrate or a dielectric would narrow the gap, and make donors and acceptors shallower. A carrier spreads over the cell if its mean weight on the outer half of the atoms is over 60% of that on all. A charge that is only such a carrier isn't counted, and a method that doesn't hold a charge has no value for its levels. A defect that is positive at mid-gap acts as a donor, and one that is negative as an acceptor, while a neutral one may still be a deep trap. There two charges are given where a level lies within 0.1 eV, and a neutral defect's spread carrier counts as given up. The screening length is 2π times the in-plane polarisability. One-electron levels are Kohn–Sham eigenvalues above that method's valence band, aligned by the far atoms with no charge correction. They're among the ten bands on either side of the last filled one, less those that spread over the cell. Without spin or spin–orbit coupling each holds two electrons. HSE06's solid reservoirs have r²SCAN+rVV10's cells, which are scaled to its own minimum unless they hold layers, chains or molecules. In a limit that is rich in one of the host's elements, the monolayer sets the other's, and no further compound is considered. A method in which the monolayer is unstable against its elements has no such limits. Heights count from the bent sheet, and nearest atoms are in Å from the defect's middle, with z along the normal. Moments are Hirshfeld's. A small v is a vacancy.", "notes": ["In r²SCAN+rVV10 the level to the charge -2 lies well inside the conduction band, and isn't listed.", "The charge +3 wasn't tried, and may be stable too."], "host_values": {"lattice_constants_Å": {"HSE06": [3.159], "r²SCAN+rVV10": [3.17], "rev-vdW-DF2": [3.173]}, "bonds_in_HSE06_Å": {"W–S": [2.4]}, "band_gap_eV": {"HSE06": 2.36, "screened hybrid": 2.93, "r²SCAN+rVV10": 1.97, "rev-vdW-DF2": 1.86, "r²SCAN+rVV10 with spin–orbit coupling": 1.71, "G₀W₀ from r²SCAN, on HSE06's structure": 2.7}, "valence_band_from_the_vacuum_eV": {"HSE06": -6.11, "screened hybrid": -6.43, "r²SCAN+rVV10": -5.95, "rev-vdW-DF2": -5.93, "r²SCAN+rVV10 with spin–orbit coupling": -5.72}, "static_screening_length_in_r²SCAN+rVV10_Å": 37.7, "formation_energy_eV_per_formula_unit": {"HSE06": -2.74, "r²SCAN+rVV10": -2.55, "rev-vdW-DF2": -2.49}}, "formation_energy_when_neutral_eV": {"caution": "Some of these results are doubtful; see the notes after them.", "from double-hcp La": {"HSE06": 2.0, "r²SCAN+rVV10": 1.78, "rev-vdW-DF2": 1.9, "r²SCAN+rVV10 in the large cell": 1.8}, "notes_on_the_results": {"caution": ["The defect overlaps its images, so this value depends on the cell's size. In r²SCAN+rVV10 it moves by +0.14 eV from Γ to the zone's boundary."]}}, "energy_released_as_the_free_neutral_atom_joins_the_sheet_eV": {"HSE06": 1.9, "r²SCAN+rVV10": 2.44, "rev-vdW-DF2": 2.47, "r²SCAN+rVV10 in the large cell": 2.42}, "charge_with_the_Fermi_level_at_mid_gap": {"HSE06": "+1", "screened hybrid": "+1", "r²SCAN+rVV10": "+1", "rev-vdW-DF2": "+1"}, "charges_stable_within_the_gap": {"HSE06": [2, 1, 0], "screened hybrid": [2, 1, 0]}, "charge_transition_levels": [{"transition": "(+2/+1)", "from_the_vacuum_eV": {"HSE06": -5.71, "screened hybrid": -5.78, "r²SCAN+rVV10": -5.81, "rev-vdW-DF2": -5.92, "r²SCAN+rVV10 with spin–orbit coupling": -5.82, "r²SCAN+rVV10 in the large cell": -5.77}, "above_the_valence_band_eV": {"HSE06": 0.4, "screened hybrid": 0.65, "r²SCAN+rVV10": 0.14, "rev-vdW-DF2": 0.01, "r²SCAN+rVV10 with spin–orbit coupling": -0.1, "r²SCAN+rVV10 in the large cell": 0.18}, "below_the_conduction_band_eV": {"HSE06": 1.96, "screened hybrid": 2.27, "r²SCAN+rVV10": 1.84, "rev-vdW-DF2": 1.86, "r²SCAN+rVV10 with spin–orbit coupling": 1.81, "r²SCAN+rVV10 in the large cell": 1.79}}, {"transition": "(+1/0)", "caution": "Some of these results are doubtful; see the notes after them.", "from_the_vacuum_eV": {"HSE06": -4.25, "screened hybrid": -4.3, "r²SCAN+rVV10": -4.42, "rev-vdW-DF2": -4.62, "r²SCAN+rVV10 with spin–orbit coupling": -4.46, "r²SCAN+rVV10 in the large cell": -4.36}, "above_the_valence_band_eV": {"HSE06": 1.86, "screened hybrid": 2.13, "r²SCAN+rVV10": 1.53, "rev-vdW-DF2": 1.31, "r²SCAN+rVV10 with spin–orbit coupling": 1.27, "r²SCAN+rVV10 in the large cell": 1.59}, "below_the_conduction_band_eV": {"HSE06": 0.5, "screened hybrid": 0.8, "r²SCAN+rVV10": 0.44, "rev-vdW-DF2": 0.55, "r²SCAN+rVV10 with spin–orbit coupling": 0.44, "r²SCAN+rVV10 in the large cell": 0.38}, "notes_on_the_results": {"caution": ["The defect overlaps its images, so this value depends on the cell's size. In r²SCAN+rVV10 it moves by +0.13 eV from Γ to the zone's boundary."]}}, {"transition": "(0/-1)", "from_the_vacuum_eV": {"HSE06": -3.28, "screened hybrid": -3.38, "r²SCAN+rVV10": -3.49, "rev-vdW-DF2": -3.8, "r²SCAN+rVV10 with spin–orbit coupling": -3.5, "r²SCAN+rVV10 in the large cell": -3.5}, "above_the_valence_band_eV": {"HSE06": 2.84, "screened hybrid": 3.05, "r²SCAN+rVV10": 2.47, "rev-vdW-DF2": 2.13, "r²SCAN+rVV10 with spin–orbit coupling": 2.23, "r²SCAN+rVV10 in the large cell": 2.45}, "below_the_conduction_band_eV": {"HSE06": -0.47, "screened hybrid": -0.12, "r²SCAN+rVV10": -0.49, "rev-vdW-DF2": -0.27, "r²SCAN+rVV10 with spin–orbit coupling": -0.52, "r²SCAN+rVV10 in the large cell": -0.48}}], "agreement_of_the_methods": "HSE06, r²SCAN+rVV10 and rev-vdW-DF2 agree on the sign of the formation energy from the elements, and span 0.22 eV, or 11% of the largest. HSE06, screened hybrid, r²SCAN+rVV10 and rev-vdW-DF2 agree on its charge at mid-gap. From the vacuum, the 4 functionals' (+2/+1) levels span 0.21 eV, or 9% of HSE06's gap. From the vacuum, the 4 functionals' (+1/0) levels span 0.37 eV, or 16% of HSE06's gap. From the vacuum, the 4 functionals' (0/-1) levels span 0.52 eV, or 22% of HSE06's gap.", "states": [{"charge": 2, "method": "HSE06", "net_spin_μB": 1, "structure": "One La lies 2.05 Å beyond the sheet's outer plane of atoms, in line with a site of W along the normal, with 3 S at 2.75 and 2.79 (×2) Å and 1 W at 3.58 Å.", "largest_moments_μB": ["La 0.72", "S 0.06"], "Bader_charges_e": ["La +1.62"], "one_electron_levels_in_the_gap_eV": {"HSE06": ["0.69: up, filled, 64% on La, 23% on S, 13% on W", "1.75: up, empty, 49% on La, 29% on S, 22% on W", "2.11: up, empty, 42% on W, 34% on S, 24% on La", "2.27 (×2): up, empty, 45% on W, 40% on S, 14% on La", "1.92: down, empty, 43% on La, 32% on S, 26% on W", "2.16: down, empty, 37% on S, 35% on W, 28% on La", "2.19: down, empty, 71% on W, 25% on S", "2.32 (×2): down, empty, 46% on W, 44% on S, 11% on La"], "r²SCAN+rVV10 with spin–orbit coupling": ["0.52: filled", "1.01 (×2): empty", "1.07 (×3): empty", "1.10: empty", "1.21 (×2): empty", "1.30 (×2): empty", "1.33: empty", "1.36 (×2): empty", "1.44 (×2): empty", "1.47: empty", "1.57 (×2): empty", "1.60: empty"]}, "charge_correction_eV": 4.06, "nearest_atoms": ["La 0.00 0.00 3.65", "S 0.00 1.84 1.61", "S -1.63 -0.97 1.61", "S 1.63 -0.97 1.61", "W 0.00 -0.03 0.07"]}, {"charge": 1, "method": "HSE06", "net_spin_μB": 2, "structure": "One La lies 2.04 Å beyond the sheet's outer plane of atoms, in line with a site of W along the normal, with 3 S at 2.75 Å and 1 W at 3.59 Å.", "largest_moments_μB": ["La 1.11", "S 0.09", "S 0.09", "S 0.09", "W 0.08", "W 0.08", "W 0.08"], "Bader_charges_e": ["La +1.34"], "one_electron_levels_in_the_gap_eV": {"HSE06": ["1.48 (×2): up, filled, 50% on La, 29% on S, 21% on W"], "r²SCAN+rVV10 with spin–orbit coupling": ["1.12 (×2): filled", "1.66: empty", "1.70: empty"]}, "charge_correction_eV": 1.15, "nearest_atoms": ["La 0.00 0.00 3.62", "S 0.00 1.85 1.59", "S 1.61 -0.93 1.59", "S -1.61 -0.93 1.59", "W 0.00 0.00 0.03"]}, {"charge": 0, "method": "HSE06", "net_spin_μB": 3, "structure": "One La lies 2.02 Å beyond the sheet's outer plane of atoms, in line with a site of W along the normal, with 3 S at 2.74 Å and 1 W at 3.55 Å.", "largest_moments_μB": ["La 1.18", "W 0.20", "S 0.10", "S 0.10", "S 0.10", "W 0.09", "W 0.09"], "Bader_charges_e": ["La +1.25"], "one_electron_levels_in_the_gap_eV": {"HSE06": ["1.53 (×2): up, filled, 51% on La, 29% on S, 21% on W", "2.08: up, filled, 69% on W, 26% on S, 6% on La"], "r²SCAN+rVV10 with spin–orbit coupling": ["1.16 (×2): filled", "1.58: filled", "1.68: empty"]}, "nearest_atoms": ["La 0.00 0.00 3.59", "S 0.00 1.87 1.58", "S -1.62 -0.93 1.58", "S 1.62 -0.93 1.58", "W 0.00 0.00 0.05"], "next_states_found": [{"higher_by_eV": {"HSE06": 0.41}, "net_spin_μB": 1, "structure": "One La lies 1.62 Å beyond the sheet's outer plane of atoms, in a hollow, with 3 S at 2.54 (×2) and 2.58 Å and 3 W at 3.56 and 3.62 (×2) Å."}]}, {"charge": -1, "method": "HSE06", "net_spin_μB": 0, "structure": "One La lies 1.60 Å beyond the sheet's outer plane of atoms, in a hollow, with 3 S at 2.54 Å and 3 W at 3.57 Å.", "Bader_charges_e": ["La +1.56"], "one_electron_levels_in_the_gap_eV": {"HSE06": ["1.69 (×2): filled, 50% on W, 39% on S, 11% on La"], "r²SCAN+rVV10 with spin–orbit coupling": ["1.27 (×2): filled", "1.38 (×2): filled"]}, "charge_correction_eV": 0.56, "nearest_atoms": ["La 0.00 0.00 3.26", "S -1.81 1.04 1.83", "S 1.81 1.04 1.83", "S 0.00 -2.09 1.83", "W 0.00 1.70 0.13", "W -1.47 -0.85 0.13", "W 1.47 -0.85 0.13"]}], "lowest_neutral_shapes_of_the_search": [{"method": "r²SCAN+rVV10, roughly, in the small cell", "above_the_lowest_eV": 0.0, "net_spin_μB": 3, "structure": "One La lies 2.00 Å beyond the sheet's outer plane of atoms, in line with a site of W along the normal, with 3 S at 2.68 and 2.74 (×2) Å and 1 W at 3.54 Å."}, {"method": "r²SCAN+rVV10, roughly, in the small cell", "above_the_lowest_eV": 0.24, "net_spin_μB": 1, "structure": "One La lies 1.64 Å beyond the sheet's outer plane of atoms, in a hollow, with 3 S at 2.54 and 2.57 (×2) Å and 3 W at 3.60 (×2) and 3.67 Å."}, {"method": "r²SCAN+rVV10, roughly, in the small cell", "above_the_lowest_eV": 0.41, "net_spin_μB": 1, "structure": "One La lies 1.83 Å beyond the sheet's outer plane of atoms, in a hollow, with 3 S at 2.57, 2.68 and 2.70 Å and 3 W at 3.73, 3.75 and 4.01 Å."}, {"method": "r²SCAN+rVV10, roughly, in the small cell", "above_the_lowest_eV": 0.45, "net_spin_μB": 3, "structure": "One La lies 2.16 Å beyond the sheet's outer plane of atoms, in a hollow, with 3 S at 2.81 (×2) and 2.83 Å and 3 W at 4.17 and 4.20 (×2) Å."}], "run_times": ["r²SCAN+rVV10 single point in our DFT code (48 atoms): 13 s on 4 vCPUs (AMD EPYC).", "r²SCAN+rVV10 rough relaxations of the search, up to eight in turn, in our DFT code, 18 runs (49 atoms): 228 to 5,575 s each on 4 vCPUs (AMD EPYC 9755).", "relaxations with a learned potential, and not DFT (49 atoms): 4 s on one shared H100.", "r²SCAN+rVV10 single point in our DFT code, 6 runs (108 to 109 atoms): 21 to 195 s each on 16 vCPUs (AMD EPYC, AMD EPYC 9755).", "r²SCAN+rVV10 relaxation in our DFT code, 13 runs (109 atoms): 85 to 799 s each on 16 vCPUs (AMD EPYC 9755, Intel Xeon 6975P-C).", "HSE06 single point in our DFT code (108 atoms): 15 s on one H200.", "HSE06 relaxation in our DFT code, 6 runs (109 atoms): 16 to 27 s each on one H100.", "HSE06 search for a lower electronic state in our DFT code, 4 runs (109 atoms): 34 to 58 s each on one H100.", "r²SCAN+rVV10 search for a lower electronic state in our DFT code, 4 runs (109 atoms): 232 to 534 s each on 16 vCPUs (AMD EPYC 9755, Intel Xeon 6975P-C).", "screened hybrid single point in our DFT code (108 atoms): 20 s on one H200.", "screened hybrid single point with a search for a lower electronic state in our DFT code, 4 runs (109 atoms): 38 to 95 s each on one H100.", "rev-vdW-DF2 single point in our DFT code (108 atoms): 19 s on 16 vCPUs (AMD EPYC).", "rev-vdW-DF2 relaxation with a search for a lower electronic state in our DFT code, 4 runs (109 atoms): 76 to 419 s each on 16 vCPUs (AMD EPYC 9755, Intel Xeon 6975P-C).", "r²SCAN+rVV10 spin–orbit single point in our DFT code (108 atoms): 9 s on one H200.", "r²SCAN+rVV10 spin–orbit single point with a search for a lower electronic state in our DFT code, 4 runs (109 atoms): 18 to 51 s each on one H100.", "r²SCAN+rVV10 single point in our DFT code (243 atoms): 12 s on one H100.", "r²SCAN+rVV10 relaxation in our DFT code, 4 runs (244 atoms): 25 to 52 s each on one H100."]}